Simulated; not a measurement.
{"formula": "Hg2CdZnS4", "space_group": "I-42m", "property": "point defect", "of": {"defect": "N on S's site"}, "method": {"name": "HSE06 supercell at one k-point, with the atoms held where r²SCAN left them after a search in PBEsol, and corrected for its size", "program": "VASP 6.6.1, with our DFT code for the band gap and the permittivities, and pydefect 0.10.1 for the correction"}, "notes": ["Charges from +3 to −1 were calculated, in a supercell of 48 atoms whose images lie 10.8 Å apart. There, at one mean-value k-point, away from Γ, VASP relaxed 17 defect structures with PBEsol, and then, with r²SCAN, the best at each charge that the defect held. A relaxation stops, often at its first step in the second functional, once it is predicted to gain under 4 meV more in the first or 8 meV in the second, and that gain is counted. One that runs out of steps may have up to 50 meV left. The size correction (after Kumagai and Oba) uses a static permittivity of 12.9 to 16.5 by axis.", "Each charge's spin was chosen at a k-point that splits degenerate levels, and in PBEsol unless another came close there, so a higher one may be the true one. Only the nearest neighbours are listed, so longer bonds may be left out."], "caution": "Some of these results are doubtful; see the notes after them.", "values": {"host_band_gap_eV": 1.37, "stable_charges": [3, 2, -1], "further_charges_may_be_stable": true, "transition_levels": [{"charges": "+3/+2", "above_valence_band_eV": 0.3, "below_conduction_band_eV": 1.07}, {"charges": "+2/-1", "above_valence_band_eV": 0.57, "below_conduction_band_eV": 0.79}]}, "structure": {"cell": {"a": 5.783, "c": 11.514}, "sites": [["Hg", "4d", 0, 0.5, 0.25], ["Cd", "2a", 0, 0, 0], ["Zn", "2b", 0, 0, 0.5], ["S", "8i", 0.2349, 0.2349, 0.3835]], "relaxed_in": "r²SCAN", "starting_structure": "a calculated one from the Alexandria database"}, "ground_state": {"method": "r²SCAN", "program": "our DFT code", "energy_above_hull_meV_per_atom": 24, "magnetic_order": "none"}, "repeats": [{"of": "the study of a defect in HSE06", "report": ["Our DFT code repeated one HSE06 run for each charge that counts, on the structure that was picked from VASP's runs, with its own PAW files. Counting from the valence-band top, it has (+3/+2) at 0.28 eV (0.30 eV); (+2/−1) at 0.56 eV (0.57 eV). VASP's values are in brackets. The gap, the step from the supercell's k-point to the true valence-band top and the permittivity weren't repeated. Our DFT code's orbitals weren't examined, so VASP's runs decide which states count."], "run_times": {"this_calculation": ["Our DFT code, HSE06 single point, 6 runs (48 atoms, 1 k-point): from 43 s (charged cell) to 1.7 min (spin-polarised, charged cell) on 16 vCPUs (AMD EPYC), summing to 7.3 min.", "pydefect, finite-size charge corrections, 4 runs: 2 s each on 4 vCPUs (Intel Xeon), summing to 8 s.", "Our DFT code, r²SCAN single point with band energies (8 atoms, 5×5×5 k-mesh, bands at 26 k-points): 11 s on 4 vCPUs (AMD EPYC).", "Together these used 2.0 vCPU-hours."]}}], "notes_on_the_results": {"notes": ["VASP then ran HSE06 on five of the defect's structures and on the perfect cell, with the atoms held. Those are the states that were stable in r²SCAN or might become so, and the hybrid hasn't tested any other charge. The valence-band top is the perfect cell's highest level, moved by r²SCAN's step from its k-point to the true top, and the gap of 1.4 eV is HSE06's by our DFT code. These values leave out spin–orbit coupling, which hardly changes the ground state's gap.", "As the Fermi level rises through the gap, the defect's charge goes from +3 to +2, then −1. (+3/+2) lies 0.30 eV above the valence-band top and 1.07 eV below the conduction-band bottom. (+2/−1) lies 0.57 eV above the valence-band top and 0.79 eV below the conduction-band bottom. It takes more than one electron at once (negative U), and there the charge +1 lies 0.02 eV higher and 0 lies 0.54 eV higher by a hydrogen-like estimate.", "Counting from the valence-band top, the study from r²SCAN's energies, in the same gap, has (+3/+2) at 0.29 eV; (+2/−1) at 0.44 eV.", "At a charge of −1, it has 1 Zn at 1.95 Å, 2 Hg at 2.19 Å and 1 Cd at 2.20 Å, where S had 1 Zn at 2.34 Å, 1 Cd at 2.55 Å and 2 Hg at 2.56 Å. At a charge of +2, with one unpaired electron and 69% of the atoms' spin on one N, it has 1 S at 1.65 Å, 1 Zn at 1.95 Å and 1 Cd at 2.28 Å, where S had 1 Zn at 2.34 Å, 1 Cd at 2.55 Å and 2 Hg at 2.56 Å (of which 2 Hg are now 3.78 to 4.58 Å away), and lies 1.6 Å off the site, and one S atom has moved 0.8 Å towards the defect's site. At a charge of +3, with two unpaired electrons and 83% of the atoms' spin on one N and one S, it has 1 S at 1.58 Å, 1 Zn at 2.01 Å and 1 Cd at 2.46 Å, where S had 1 Zn at 2.34 Å, 1 Cd at 2.55 Å and 2 Hg at 2.56 Å (of which 2 Hg are now 3.82 to 4.63 Å away), and lies 1.6 Å off the site, and one S atom has moved 0.9 Å towards the defect's site.", "At a charge of +3, HSE06 leaves a force of 0.8 eV/Å, net of any in the perfect cell, on an atom, so that state might gain up to some tenths of an eV by relaxing.", "The remaining notes are on the crystal's structure and ground state.", "Without spin–orbit coupling, a narrow gap in r²SCAN of a compound of Sb, Te, Hg or Tl can be too wide as well as too narrow."], "on_the_method": {"known_error": "Only two deep acceptors' levels were checked, which were 0.06 and 0.13 eV deeper than measured."}}, "run_times": {"this_property": ["Our DFT code, HSE06 single point (8 atoms, 75 k-points): 32 s on 16 vCPUs (AMD EPYC).", "Our DFT code, r²SCAN single point with band energies (8 atoms, 5×5×5 k-mesh, bands at 4 k-points): 8 s on 4 vCPUs (AMD EPYC).", "Our DFT code, r²SCAN DFPT Γ-point phonons, permittivity and Born charges with their ground state (8 atoms, 200 k-points, further k-points of its own for the field's response): 52 s on 16 vCPUs (AMD EPYC).", "pydefect, finite-size charge corrections, 22 runs: 2 to 4 s each on 4 vCPUs (AMD EPYC), summing to 60 s.", "Its runs, timed or not, include those on the perfect crystal, and the semilocal search for the defect's structures."]}}